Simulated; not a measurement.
{"formula": "ScCr3O9", "space_group": "Cc", "property": "band gap", "method": {"name": "HSE06, without phonons or spin–orbit coupling", "program": "dft", "known_error": "In our tests on 44 magnetic insulators of 3d metals, HSE06 missed the measured gap, mostly an edge of absorption, by 0.7 eV on average, and was usually too wide."}, "notes": ["Coordinates of k are in the reciprocal axes of the conventional cell.", "The remaining notes are on the crystal's structure and ground state.", "r²SCAN+U can choose the wrong magnetic order, or give one to a crystal that really has none."], "caution": "The crystal's structure or ground state is in some doubt; see the notes after the results.", "structure": {"cell": {"a": 14.188, "b": 7.059, "c": 10.241, "beta": 125.8}, "sites": [["Sc", "4a", 0, 0.2409, 0], ["Cr", "4a", 0.1344, 0.413, 0.8238], ["Cr", "4a", 0.2569, 0.0425, 0.7601], ["Cr", "4a", 0.364, 0.4008, 0.679], ["O", "4a", 0.0284, 0.3427, 0.8342], ["O", "4a", 0.0975, 0.4546, 0.1687], ["O", "4a", 0.1441, 0.0636, 0.1027], ["O", "4a", 0.232, 0.4622, 0.4986], ["O", "4a", 0.2108, 0.2138, 0.833], ["O", "4a", 0.3322, 0.1685, 0.7034], ["O", "4a", 0.3514, 0.0993, 0.4076], ["O", "4a", 0.3888, 0.468, 0.3267], ["O", "4a", 0.4676, 0.3928, 0.6539]], "relaxed_in": "r²SCAN+U (U = 1 eV on Cr)", "starting_structure": "a calculated one from the Alexandria database"}, "values": {"band_gap_eV": 2.27, "gap_type": "indirect, but nearly direct", "valence_top_at": "zone-boundary point k = (1, 0, −0.5)", "conduction_bottom_at": "Γ", "least_direct_gap_eV": 2.29, "least_direct_gap_at": "zone-boundary point k = (1, 0, −0.5)", "sizes_of_the_largest_moments_within_atomic_spheres_μB": {"Cr": 0.78}}, "ground_state": {"method": "r²SCAN+U", "program": "dft", "energy_above_hull_meV_per_atom": 129, "band_gap_eV": 0.73, "magnetic_order": "antiferromagnetic", "kind_of_order_is_decided_in_this_method": false}, "notes_on_the_results": {"notes": ["The remaining notes are on the crystal's structure and ground state.", "The magnetic order is undecided, since the lowest states are too close to rank with confidence.", "The gap depends on the order: in r²SCAN+U and on the same k-points, another state, with a net moment of 3.0 μB per formula unit, has a gap that is 0.22 eV narrower."]}, "run_times": {"this_property": ["HSE06 single point with band energies (26 atoms, 18 k-points, bands at 5 k-points, spin-polarised): 2.1 min on 16 vCPUs (AMD EPYC)."]}}